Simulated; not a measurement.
{"formula": "Y3FeGe3", "space_group": "C2/m", "property": "magnetic ground state among collinear orders", "method": {"name": "r²SCAN", "program": "dft", "known_error": "On metals of V to Ni other than oxides and halides in our tests, it told rightly whether a magnet has a net moment or is an antiferromagnet in 82 of 96, made strong magnets' net moments 14% too large on average, and gave moments to 13 of 22 that have no magnetic order. Its competing phases and elements may have used any of our builds. Put on one zero, their energies agreed within 0.13 meV per atom in nine of ten, but about one magnetic run in fifty ended in another state."}, "notes": ["The moments are spins alone, and a site's is that within a sphere whose radius is about 0.4 of its atom's shortest bond.", "A label such as Y1 counts that element's sites, in the structure's order.", "r²SCAN puts the magnetic metals Cr, Fe and Co too low in energy beside many of their compounds, so one that has been made can seem unstable, most of all where that element is among its competing phases.", "Plain r²SCAN's moments in the antiferromagnetic metals that we tested were about right where the measured ones are large, but 1 to 2 μB too high where those are about 2 μB or less. Plain r²SCAN also gives moments, small or large, to many metals that have no magnetic order."], "caution": "Some of these results are doubtful; see the notes after them.", "structure": {"cell": {"a": 10.733, "b": 4.234, "c": 13.891, "beta": 110.6}, "sites": [["Y", "4i", 0.025, 0, 0.3795], ["Y", "4i", 0.0978, 0, 0.9206], ["Y", "4i", 0.2455, 0, 0.2275], ["Fe", "4i", 0.2581, 0, 0.5913], ["Ge", "4i", 0.358, 0, 0.4536], ["Ge", "4i", 0.3744, 0, 0.9244], ["Ge", "4i", 0.4555, 0, 0.7607]], "relaxed_in": "r²SCAN", "starting_structure": "a calculated one from the Alexandria database"}, "values": {"magnetic_order": "antiferromagnetic", "kind_of_order_is_decided_in_this_method": true, "net_moment_μB_per_formula_unit": 0.0, "site_moments_μB": {"Y1": [0.03, -0.03], "Fe": [2.59, -2.59]}, "list_of_orders": [{"order": "the ground state's order (spins opposed in half of the Fe–Fe pairs at 3.23 Å, none at 5.28 Å and none at 10.75 Å)", "energy_meV_per_magnetic_atom": -65}, {"order": "spins opposed in half of the Fe–Fe pairs at 3.23 Å, none at 5.28 Å and all at 10.75 Å", "energy_meV_per_magnetic_atom": -62}, {"order": "spins opposed in all of the Fe–Fe pairs at 3.23 Å, all at 5.28 Å and all at 10.75 Å", "energy_meV_per_magnetic_atom": -52}, {"order": "spins opposed in all of the Fe–Fe pairs at 3.23 Å, all at 5.28 Å and none at 10.75 Å", "energy_meV_per_magnetic_atom": -49}, {"order": "parallel spins", "energy_meV_per_magnetic_atom": 0}]}, "ground_state": {"method": "r²SCAN", "program": "dft", "energy_above_hull_meV_per_atom": 38}, "notes_on_the_results": {"notes": ["By their coarse meshes of k-points, the list's energies can be several meV off.", "Spins are opposed in half of the Fe–Fe pairs at 3.26 Å and in all at 4.23 Å. The spins form (1 1 −1) layers 1.3 to 2.6 Å apart, two up and two down.", "This is the lowest state found from 13 collinear starts. The list's distances and energies, per Fe, are from rougher runs with fewer k-points, on the structure relaxed from parallel spins. With the two compared states relaxed and with the full k-points, this state lies 90 meV per Fe below parallel spins. The list leaves out further states, from −43 up.", "In its magnetic order, a distortion shifts atoms by up to 0.03 Å, which is averaged out in the structure that is given."]}}